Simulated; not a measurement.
{"property": "segregation of a dopant, solute or vacancy to a planar fault", "host": "Cu", "host_structure": "fcc", "fault": "coherent twin boundary on (1 1 1)", "guest": "Au on a site of Cu", "series": ["Guests on sites of Cu at the coherent twin boundary on (1 1 1) in fcc Cu"], "definition": "A segregation energy is that of the cell with the guest at a site, less that with it at the reference, 8.3 Å from the fault's middle. A negative one means that the fault binds the guest.", "method": "r²SCAN, with plane waves and PAW, in a fixed periodic cell of 192 sites, in which the faults lie 17 Å apart and the guest 8.8 Å from its images. The learned potential PET-MAD, which knows no charge, relaxed 15 starts, with the guest or its neighbours pushed off each site. r²SCAN relaxed every atom, from each ideal site, keeping each start's symmetry. The plane waves faded out smoothly about a cutoff of 450 eV, with Gaussian smearing of 0.2 eV, and energies are taken to zero width. It was relaxed on 4×4×1 k-points, and its energy is on 7×7×2. The DFT code's search for lower electronic states ran on each final structure, on the coarser mesh, and included magnetic ones. PBEsol and RPBE repeated the main sites as single points on r²SCAN's structures, at 360 and 360 eV. The structures were scaled by 0.997 for PBEsol and 1.027 for RPBE, which brings the pure host to that functional's own volume. There is no spin–orbit coupling, and no vibration or temperature. Neighbours are listed out to 3.08 Å, or to 1.22 times the nearest one's distance if that is more.", "known_errors": "No segregation energy has been checked directly. The changes that they imply in an intrinsic fault's energy missed their check against four measured alloys of Cu and Ag, with 5 to 10% of solute: all fell, as measured, but the median error was 75% (8 mJ/m²), and the three of Cu fell too far. Wider or longer cells, or denser k-meshes, moved the energies of ten substitutional solutes in nonmagnetic elemental metals by 0.005 eV (5%) on average, and at most by 0.02. Larger cells weren't tried in compounds. A search with three times the starts and no symmetry changed one of 13 cases drawn at random, none of them an interstitial, by over 0.01 eV. That was Ni in TiN, by 0.06, which can leave its site in several directions. A metal's expansion is an estimate, corrected by the finer mesh's stress and a guessed stiffness, and can differ by 0.05 Å from its relaxed structure's.", "segregation_energy_on_the_site_nearest_the_fault's_middle_eV": {"r2SCAN": -0.011, "PBEsol": -0.011, "RPBE": -0.007}, "agreement": "A method is within 0.01 of zero, so the sign is unsure. They span 0.004, or 41% of their mean size.", "sites": [{"height_ang": 0.0, "segregation_energy_eV": {"r2SCAN": -0.011, "PBEsol": -0.011, "RPBE": -0.007}, "r2SCAN": {"without_the_guest": {"stacking": "hexagonal", "neighbours_ang": "12 Cu at 2.530", "bader_charge_e": 0.0}, "neighbours_ang": "6 Cu at 2.588, 6 Cu at 2.606", "move_off_the_site_ang": 0.0, "bader_charge_e": -0.58, "segregation_on_the_coarser_mesh_eV": -0.012}}, {"height_ang": -2.07, "segregation_energy_eV": {"r2SCAN": -0.003, "PBEsol": -0.004, "RPBE": -0.003}, "r2SCAN": {"without_the_guest": {"stacking": "cubic", "neighbours_ang": "9 Cu at 2.528, 3 Cu at 2.532", "bader_charge_e": 0.0}, "neighbours_ang": "6 Cu at 2.587, 3 Cu at 2.599, 3 Cu at 2.605", "move_off_the_site_ang": 0.01, "bader_charge_e": -0.58, "segregation_on_the_coarser_mesh_eV": -0.004}}, {"height_ang": -4.13, "segregation_energy_eV": {"r2SCAN": -0.001}, "r2SCAN": {"without_the_guest": {"stacking": "cubic", "neighbours_ang": "12 Cu at 2.528", "bader_charge_e": 0.0}, "neighbours_ang": "6 Cu at 2.588, 6 Cu at 2.600", "move_off_the_site_ang": 0.0, "bader_charge_e": -0.58, "segregation_on_the_coarser_mesh_eV": 0.0}}, {"height_ang": -6.2, "segregation_energy_eV": {"r2SCAN": 0.0}, "r2SCAN": {"without_the_guest": {"stacking": "cubic", "neighbours_ang": "12 Cu at 2.528", "bader_charge_e": 0.0}, "neighbours_ang": "6 Cu at 2.587, 6 Cu at 2.601", "move_off_the_site_ang": 0.0, "bader_charge_e": -0.58, "segregation_on_the_coarser_mesh_eV": -0.001}}, {"height_ang": -8.26, "role": "the reference", "stands_at_eV": 0.0, "r2SCAN": {"without_the_guest": {"stacking": "cubic", "neighbours_ang": "12 Cu at 2.528", "bader_charge_e": 0.0}, "neighbours_ang": "6 Cu at 2.588, 6 Cu at 2.601", "move_off_the_site_ang": 0.0, "bader_charge_e": -0.58}}], "change_in_the_fault's_energy_for_each_percent_of_those_sites_mJ_per_m2": {"about": "It's an estimate for dilute guests spread at random, with no segregation. One part sums the energies on the 5 atomic planes of Cu nearest the fault, and is uncertain by about 0.7, from the reference alone. The other is from the fault's own stress, as each per cent changes the lattice by +0.206%, taken as alike along all axes.", "r2SCAN": -0.2, "its_parts": {"from_the_sites": -0.6, "from_the_lattice": 0.4}}, "relaxation_volume_at_the_reference_from_the_cell's_pressure_r2SCAN_ang3": 7.0, "clean_fault_r2SCAN": {"energy_mJ_per_m2": 24.3, "expansion_along_the_normal_ang": 0.01, "volume_for_each_site_ang3": 11.43}, "perfect_crystal_r2SCAN": {"space_group": "Fm-3m (225)", "unstrained_cell_to_which_the_indices_refer": {"a_ang": 3.576, "b_ang": 3.576, "c_ang": 3.576, "alpha": 90.0, "beta": 90.0, "gamma": 90.0}, "bulk_modulus_at_fixed_shape_and_sites_GPa": 162}, "structures_r2SCAN": {"about": "The atoms are those nearest the guest, in Å from it, with z along the fault's normal.", "cell_ang": [[7.585, -4.379, 0.0], [0.0, 8.759, 0.0], [0.0, 0.0, 33.043]], "at_a_height_of_0.0_ang": ["Au 0.000 0.000 0.000", "Cu 1.299 2.239 0.000", "Cu 2.588 0.005 0.000", "Cu -1.289 -2.244 0.000", "Cu 1.289 -2.244 0.000", "Cu -2.588 0.005 0.000", "Cu -1.299 2.239 0.000", "Cu -1.295 0.748 -2.135", "Cu -1.295 0.748 2.135", "Cu 0.000 -1.495 -2.135", "Cu 0.000 -1.495 2.135", "Cu 1.295 0.748 -2.135", "Cu 1.295 0.748 2.135", "Cu -2.525 -1.458 -2.081", "Cu -2.525 -1.458 2.081", "Cu 2.525 -1.458 -2.081", "Cu 2.525 -1.458 2.081", "Cu 0.000 2.915 -2.081", "Cu 0.000 2.915 2.081", "Cu -3.786 -2.186 0.000", "Cu 0.000 4.372 0.000", "Cu 3.786 -2.186 0.000", "Cu -2.539 2.925 -2.083", "Cu -2.539 2.925 2.083", "Cu 1.263 -3.662 -2.083", "Cu 1.263 -3.662 2.083", "Cu -1.266 -0.731 -4.164", "Cu -1.266 -0.731 4.164", "Cu 0.000 1.462 -4.164", "Cu 0.000 1.462 4.164"], "at_the_reference": ["Au 0.000 0.000 0.000", "Cu 1.294 2.241 0.000", "Cu 2.588 0.000 0.000", "Cu -1.294 -2.241 0.000", "Cu 1.294 -2.241 0.000", "Cu -2.588 0.000 0.000", "Cu -1.294 2.241 0.000", "Cu 1.296 0.748 -2.128", "Cu -1.296 -0.748 2.128", "Cu 1.296 -0.748 2.128", "Cu 0.000 -1.496 -2.128", "Cu 0.000 1.496 2.128", "Cu -1.296 0.748 -2.128", "Cu 2.527 1.459 2.077", "Cu -2.527 -1.459 -2.077", "Cu 0.000 -2.918 2.077", "Cu 2.527 -1.459 -2.077", "Cu -2.527 1.459 2.077", "Cu 0.000 2.918 -2.077", "Cu 3.793 2.190 0.000", "Cu 0.000 4.379 0.000", "Cu 3.793 -2.190 0.000", "Cu 2.538 -2.925 2.079", "Cu 1.264 -3.661 -2.079", "Cu -1.264 3.661 2.079", "Cu -2.538 2.925 -2.079", "Cu 1.266 0.731 4.159", "Cu -1.266 -0.731 -4.159", "Cu 0.000 -1.462 4.159", "Cu 1.266 -0.731 -4.159"]}, "run_times": ["r²SCAN relaxation of the perfect crystal, in the DFT code (1 atoms): 12 s on 8 vCPUs (AMD EPYC).", "r²SCAN relaxation of a fault, with single points of it and of the perfect crystal, in the DFT code, in which at least one calculation stopped for want of memory (16 atoms): 551 s on 16 vCPUs (AMD EPYC).", "a search of a guest's sites and forms on the learned potential PET-MAD (192 atoms): 104 s on 16 vCPUs (AMD EPYC).", "r²SCAN runs of the wide cell without a guest, in the DFT code, 2 runs (192 atoms): 65 to 359 s each on 16 vCPUs (AMD EPYC).", "r²SCAN relaxation and single point of a guest at one site, in the DFT code, 5 runs (192 atoms): 1,516 to 2,109 s each on 16 vCPUs (AMD EPYC).", "PBEsol search for the perfect crystal's volume, in the DFT code (1 atoms): 4 s on 8 vCPUs (AMD EPYC).", "PBEsol single points on r²SCAN's structures, in the DFT code, 3 runs (192 atoms): 511 to 754 s each on 16 vCPUs (AMD EPYC).", "RPBE search for the perfect crystal's volume, in the DFT code (1 atoms): 6 s on 8 vCPUs (AMD EPYC).", "RPBE single points on r²SCAN's structures, in the DFT code, 3 runs (192 atoms): 442 to 754 s each on 16 vCPUs (AMD EPYC)."]}